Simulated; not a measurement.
{"formula": "K2Li2P2O7", "space_group": "C2/c", "property": "Bader charges", "method": {"name": "r²SCAN, with Bader's analysis of the density", "program": "our DFT code", "known_error": "In our tests on over 100 crystals, our DFT code's and VASP's mean charges of an element differed by 0.01 e in the median, and by about 0.3 e at most, in perchlorates, where our DFT code's match a calculation with all the electrons."}, "notes": ["A Bader charge is not an oxidation state: in a salt it's usually smaller, and in an alloy it also counts how the atoms share the space.", "Our own script averages the atoms' charges, and gives any maximum of the density on a bond between two like atoms of a non-metal or metalloid to those atoms.", "The remaining notes are on the crystal's structure and ground state.", "The gap in r²SCAN is typically 20 to 30% too narrow, by our tests."], "structure": {"cell": {"a": 9.809, "b": 5.511, "c": 13.408, "beta": 110.29}, "sites": [["K", "8f", 0.0836, 0.1538, 0.1395], ["Li", "8f", 0.2137, 0.3698, 0.5709], ["P", "8f", 0.0863, 0.3515, 0.8652], ["O", "4e", 0, 0.5216, 0.25], ["O", "8f", 0.0282, 0.3027, 0.5852], ["O", "8f", 0.1597, 0.1246, 0.8438], ["O", "8f", 0.191, 0.4469, 0.422]], "relaxed_in": "r²SCAN", "starting_structure": "a calculated one from the Open Quantum Materials Database"}, "values": {"mean_charges_e": {"K": 0.87, "Li": 0.91, "P": 3.85, "O": -1.61}, "mean_basin_volumes_Å3": {"K": 19.0, "Li": 3.1, "P": 2.9, "O": 17.2}}, "ground_state": {"method": "r²SCAN", "program": "our DFT code", "energy_above_hull_meV_per_atom": 0, "magnetic_order": "none"}, "run_times": {"this_property": ["Our DFT code, r²SCAN single point with Bader charges (26 atoms, 120 k-points): 21 s on 16 vCPUs (Intel Xeon)."]}}